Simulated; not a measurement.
{"fragment": "CH2C(O)CHC(C)O", "formula": "C5H3O2", "face": "Co(0001)", "about": "Part of a network of reactions for the thermal atomic layer deposition of Co on itself. The slab was cut from the crystal at rev-vdW-DF2's lattice (a = 2.478, c = 4.003 Å), and is 6.0 Å thick, with its lowest 50% of atoms held. It's a magnet in rev-vdW-DF2, with up to 1.7 μB on an atom, and the learned potentials that proposed its structures take no spin. In rev-vdW-DF2's tests of this slab with Cl, CO and an adatom, a finer k-mesh than the energies' moved an energy of adsorption by up to 0.02 eV (1.2%), a wider cell (where the site was the same) by 0.01 eV (0.7%), and more held layers by 0.02 eV (0.9%), where the percentages are of those energies' mean size. r²SCAN+rVV10 makes the clean slab a stronger magnet than rev-vdW-DF2 does (1.80 μB an atom against 1.67), and can stand apart on it: counted from CH₄ and H₂, it puts a C atom 0.67 eV higher, against at most 0.13 on the pure metals without spin.", "method": "Plane-wave PAW DFT. rev-vdW-DF2 made the structures and vibrations, from starts that learned potentials proposed, and r²SCAN+rVV10, optB88-vdW and RPBE are single points on those structures. optB88-vdW is close kin to rev-vdW-DF2, so their agreement shows little, and RPBE has no dispersion, so it binds large fragments too weakly. A star marks what is adsorbed. Each fragment is alone in its cell on a clean face, where a film that grows is crowded and rough. Energies are electronic, with no zero-point energy unless they say so. The slab is Co64, with its lowest 32 atoms held, in a cell of 0.85 nm² by 22.5 Å, with a dipole correction. Its k-mesh is 2×2 shifted for structures and 3×3 shifted for energies, which are extrapolated from a Gaussian smearing of 0.2 eV. Each energy had a search for lower electronic states. rev-vdW-DF2's also tested for a magnet, and the other methods have spin only where it found one. Free molecules and solids were relaxed in rev-vdW-DF2 too, in cells and meshes of their own, and each method has one cutoff for them and the slab. Atoms count as bonded within 1.22 times the sum of their covalent radii plus 0.1 Å, and hollows of different stacking aren't told apart. Wavenumbers are with the slab held still, so by the reduced mass the stretch of a bond to one of its atoms is too low, by up to about half where that atom is much the lighter.", "search": "The learned potential PET-MAD relaxed 112 starts, which were made by docking it at random sites. It then tried 96 changes to the lowest. Another learned potential relaxed 144 more starts. DFT relaxed 5 of the proposed structures.", "known_errors": ["Against 9 binding energies of H, O and small molecules on Ru, Rh and Ir, derived from measurements, the mean absolute error was 0.33 eV (29% of the mean size) in rev-vdW-DF2, 0.49 (43%) in r²SCAN+rVV10, 0.33 (29%) in optB88-vdW and 0.29 (25%) in RPBE. In rev-vdW-DF2, all of them were too strong. RPBE's error is mostly that of NH₃ and two alkanes, which it binds too weakly or not at all. In rev-vdW-DF2, 7 differences between them of over 0.2 eV (0.61 on average) were 25% off, and 100% had the right sign. So rev-vdW-DF2 missed our pass mark (0.2 eV and 25%, with differences under 50% off and 85% right in sign). Trends between faces are barely tested. No measured case had a halogen, a precursor or a large ligand, or was on Mo or a compound.", "A random 75 early fragments were searched again, about three times as hard and from another seed. In rev-vdW-DF2 that found a state over 0.1 eV lower (3% of a mean formation energy) in 6 of them, by at most 0.8 eV. The larger ones among them had had about 50 to 65 starts on PET-MAD, where later ones have 112."], "first_starts_that_became_something_else_on_PET-MAD": {"CH2C(O)CHCCO*": 3, "OCCH2C(C)CO* + H*": 1, "cyclo[C(CH2)CHC(O)CO]*": 1, "cyclo[C(O)CCH2C(O)CH]*": 1, "others": 1}, "formation_energy_eV": {"reaction": "5 CH4(g) + 2 H2O(g) → CH2C(O)CHC(C)O* + 10.5 H2(g)", "rev-vdW-DF2": 6.25, "r²SCAN+rVV10": 6.97, "optB88-vdW": 6.29, "RPBE": 9.09, "range": "2.84 eV, 40% of their mean size (0.72 eV without RPBE)", "signs": "agree"}, "in_rev-vdW-DF2": {"bonded": "C to 3 Co; C to 1 Co (×3); O to 1 Co; C to 2 Co; O to 2 Co", "bonds_to_the_slab_Å": {"C1–Co(s)": [1.85, 1.9, 1.92], "C2–Co(s)": [1.97], "O3–Co(s)": [1.98], "C4–Co(s)": [2.34], "C6–Co(s)": [1.98], "C7–Co(s)": [2.16, 2.25], "O10–Co(s)": [2.05, 2.07]}, "own_bonds_Å": {"C1–C2": 1.47, "C2–O3": 1.35, "C2–C4": 1.45, "C4–C6": 1.45, "C6–C7": 1.46, "C6–O10": 1.35}, "bader_charge_e": -1.78, "bader_charges_e": {"C1": -0.52, "C2": 0.53, "O3": -1.03, "C4": -0.11, "C6": 0.51, "C7": -0.26, "O10": -1.05}, "work_function_eV": {"clean": 5.21, "with_it": 4.9}, "d_band_centre_of_the_bonded_atoms_when_clean_eV": -1.39, "moment_of_the_cell_μB": {"clean": 106.89, "with_it": 104.3}, "largest_move_of_a_slab_atom_Å": 0.22, "wavenumbers_cm-1": "145 162 217 257 288 300 311 335 398 465 534 563 603 625 675 694 812 852 909 930 985 1085 1181 1214 1262 1348 1379 2844 2992 3021", "poses_and_their_eV_above_it_on_the_structures_mesh": [["C to 3 Co; C to 1 Co (×3); O to 1 Co; C to 2 Co; O to 2 Co", 0.0], ["C to 3 Co; C to 1 Co (×3); O to 1 Co; C to 2 Co; O to 2 Co", 0.02], ["C to 3 Co; C to 1 Co (×4); O to 1 Co; O to 2 Co", 0.09], ["C to 3 Co; C to 1 Co (×4); O to 1 Co; O to 2 Co", 0.2], ["C to 3 Co; C to 1 Co; C to 2 Co; O to 2 Co", 0.22]], "structure_Å": "C1 0.00 0.00 1.19; C2 -1.04 -0.87 1.76; O3 -0.86 -2.20 1.76; C4 -2.36 -0.30 1.95; H5 -2.39 0.74 2.30; C6 -3.63 -0.99 1.90; C7 -4.84 -0.18 1.83; H8 -4.79 0.80 2.32; H9 -5.77 -0.73 2.10; O10 -3.72 -2.32 1.71; Co(s) -1.26 -0.47 -0.16; Co(s) 1.34 -0.54 0.04; Co(s) 0.07 1.60 0.13; Co(s) 0.09 -2.68 0.09; Co(s) -3.68 -0.37 0.02; Co(s) -6.14 -0.51 0.03; Co(s) -2.40 -2.76 0.18; Co(s) -4.89 -2.71 0.07"}, "doubts": ["Some of these results are doubtful; see the notes after them."], "notes_on_the_results": {"doubts": ["It changes the cell's moment by -2.6 μB in rev-vdW-DF2, but by -0.3 in r²SCAN+rVV10, so their magnetic states may differ."]}, "run_times": ["a search for a fragment's poses with the learned potential PET-MAD (74 atoms): 783 s on 16 vCPUs (Intel Xeon).", "relaxations with a learned potential, and not DFT (74 atoms): 31 s on one shared H100.", "rev-vdW-DF2 relaxation of a slab, 6 runs (64 to 74 atoms): 82 to 330 s each on 16 vCPUs (AMD EPYC, Intel Xeon).", "rev-vdW-DF2 single point on a slab, with a search for lower electronic states, 4 runs (64 to 74 atoms): 138 to 294 s each on 16 vCPUs (AMD EPYC, Intel Xeon).", "r²SCAN+rVV10 single point on a slab, with a search for lower electronic states, 2 runs (64 to 74 atoms): 241 to 984 s each on 16 vCPUs (AMD EPYC, Intel Xeon).", "optB88-vdW single point on a slab, with a search for lower electronic states, 2 runs (64 to 74 atoms): 231 to 277 s each on 16 vCPUs (AMD EPYC, Intel Xeon).", "RPBE single point on a slab, with a search for lower electronic states, 2 runs (64 to 74 atoms): 124 to 370 s each on 16 vCPUs (AMD EPYC, Intel Xeon).", "rev-vdW-DF2 force constants of an adsorbate by finite differences in the DFT code, 2 runs (74 atoms): 549 to 1,364 s each on 16 vCPUs (AMD EPYC, Intel Xeon)."]}